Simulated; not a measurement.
{"formula": "Zr2Ni3PtSi4", "space_group": "P-4m2", "property": "optical response and colour of a metal", "method": {"name": "r²SCAN", "program": "dft", "known_error": "In our tests on 21 metals, its reflectance near 633 nm missed the measured one by 4 percentage points in the median, but by 19 to 28 in copper, TiN and AuAl₂, and in an earlier test by 38 in VN."}, "notes": ["The spectrum is that of independent particles, without local fields or spin–orbit coupling. The free electrons' damping isn't calculated, but taken as 0.1 eV. The transitions between bands are smeared by 0.1 eV, and their lifetimes, which would smooth peaks and dips, are left out.", "A reflectance is a flat surface's at normal incidence, and the colour is that of its mirror reflection in daylight. They and ε are means over polarisations. The film is free-standing and has that mean ε, and the sunlight is AM1.5G. The sphere is far smaller than the wavelength, and a value for a range is a mean over photon energy.", "The lowest plasmon is taken as the first energy at which ε₁ rises through zero with an ε₂ under 2, or under 5 if that zero is sharp. The strongest peak of energy loss can lie far higher. Over 8 eV ε₁ often grazes zero, so the plasmon can be many eV wide, and another zero could have counted. Its energy hasn't been tested against measurement."], "structure": {"cell": {"a": 3.883, "c": 9.357}, "sites": [["Zr", "2g", 0, 0.5, 0.263], ["Ni", "1a", 0, 0, 0], ["Ni", "2g", 0, 0.5, 0.6201], ["Pt", "1b", 0.5, 0.5, 0], ["Si", "1c", 0.5, 0.5, 0.5], ["Si", "1d", 0, 0, 0.5], ["Si", "2g", 0, 0.5, 0.8551]], "relaxed_in": "r²SCAN", "starting_structure": "a calculated one from the Alexandria database"}, "values": {"unscreened_plasma_energy_of_free_electrons_eV": 3.43, "least_unscreened_plasma_energy_over_polarisations_eV": 2.52, "polarisation_of_plasmon_and_onset": "across c", "lowest_plasmon_eV": 19.63, "interband_onset_eV": null, "reflectance_percent": {"450 nm": 50, "550 nm": 53, "633 nm": 48, "650 nm": 48}, "permittivity_at_633_nm": {"ε1": 11, "ε2": 20}, "interband_ε2": {"0.5 eV": 36, "0.75 eV": 28, "1 eV": 24, "1.25 eV": 22, "1.5 eV": 19, "2 eV": 20, "3 eV": 17, "5 eV": 9.3}, "colour_CIELAB": {"L*": 77, "a*": -2, "b*": 1, "C*": 3}, "sunlight_absorbed_by_an_opaque_piece_percent": 48, "daylight_through_a_10_nm_film_percent": 20, "width_of_hyperbolic_range_eV": 0.0, "absorption_of_a_small_sphere_in_water_um2_per_um3": {"400 to 700 nm": 11, "700 to 1350 nm": 5.5}, "mean_interband_ε2_from_800_to_2500_nm": 25}, "ground_state": {"method": "r²SCAN", "program": "dft", "energy_above_hull_meV_per_atom": 15, "magnetic_order": "none"}, "notes_on_the_results": {"notes": ["The free electrons' plasma energy is 3.43 eV (3.8 across c and 2.5 along c). The plasmon is given for light polarised across c, where the crystal conducts best. That polarisation's ε₁ first rises through zero at 1.06 eV, but with an ε₂ of 21 that is too damped to count as a plasmon. The lowest zero that is sharp, or has little loss, is the plasmon at 19.63 eV.", "For light polarised across c, the ε₂ of the transitions between bands is already over 1 at 0.3 eV, the lowest energy that is looked at, so no onset is given. A clear window, in which it stays under 1 just above the plasmon, is looked for only where the plasmon lies under 5 eV.", "At 633 nm, depending on the polarisation, it reflects 45% across c and 54% along c, a contrast of 9 points.", "Between 0.5 and 5 eV, a small sphere of it in water absorbs with its most prominent peak at 1.36 eV, where its cross-section for each volume is 6.9 μm² per μm³ and ε is 2.6 + 14i for the polarisation that absorbs most. By 5 eV that cross-section has risen further, to 51. The sphere's plasmon needs ε₁ near −3.5 and a small ε₂.", "From 4.69 eV to 6.30 eV, ε₁ is negative for one polarisation and positive for another, and that is the widest of several such stretches. But to count as hyperbolic it has to be larger in size than ε₂ in both, and no such range is 0.05 eV wide. Within that stretch it comes nearest at 6.08 eV, where ε is 0.55 + 8.6i across c and −0.84 + 8.4i along c."]}, "run_times": {"this_property": ["r²SCAN single point with independent-particle optics (10 atoms, 432 k-points, 132 bands, k·p interpolation between the k-points): 2.0 min on 4 vCPUs (AMD EPYC)."]}}